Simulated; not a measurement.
{"formula": "LaMg3Ir2", "space_group": "C2/m", "property": "plasma frequency and Fermi velocity", "method": {"name": "r²SCAN", "program": "The DFT code and BoltzTraP2 26.3.1", "known_error": "In our tests on 28 metals, its plasma frequencies missed the measured ones by 13% in the median and were mostly too high, most of all in the magnets Fe and FeSn, at 1.7 and 2.6 times the measured."}, "notes": ["BoltzTraP2 interpolated the bands from 1986 irreducible k-points. The sums over the Fermi surface are at 300 K, without spin–orbit coupling. The plasma frequency is Drude's, unscreened. All electrons are taken to have one mean free path λ, which isn't calculated. Correlations that make electrons heavier are left out."], "structure": {"cell": {"a": 16.422, "b": 4.163, "c": 8.473, "beta": 120.64}, "sites": [["La", "4i", 0.1458, 0, 0.2196], ["Mg", "4i", 0.0415, 0, 0.7115], ["Mg", "4i", 0.3193, 0, 0.0907], ["Mg", "4i", 0.3912, 0, 0.4895], ["Ir", "4i", 0.2066, 0, 0.7222], ["Ir", "4i", 0.496, 0, 0.1436]], "relaxed_in": "r²SCAN", "starting_structure": "a calculated one from the Alexandria database"}, "values": {"plasma_frequency_eV": 2.85, "rms_fermi_velocity_1e5_m_per_s": 4.16, "resistivity_times_mean_free_path_1e-16_ohm_m2": 27.7, "lowest_plasma_frequency_eV": 2.41, "highest_plasma_frequency_eV": 3.37, "resistivity_times_mean_free_path_along_best_axis_1e-16_ohm_m2": 19.7, "resistivity_times_mean_free_path_along_worst_axis_1e-16_ohm_m2": 41.9}, "ground_state": {"method": "r²SCAN", "program": "dft", "energy_above_hull_meV_per_atom": 62, "magnetic_order": "none"}, "notes_on_the_results": {"notes": ["The plasma frequency is 3.37 eV at 7° from c, 2.69 along b and 2.41 at 7° from the normal to the bc plane, with a root mean square of 2.85. On their own k-mesh, these sums have 0.37 states per eV and atom at the Fermi level.", "The resistivity times λ is 19.7 × 10⁻¹⁶ Ω m² at 7° from c, 29.7 along b and 41.9 at 7° from the normal to the bc plane, with a harmonic mean of 27.7."]}, "run_times": {"this_property": ["r²SCAN single point with band energies, 8 runs (12 atoms, 200 k-points): from 7 s (bands at 85 k-points) to 79 s (bands at 320 k-points) on 16 vCPUs, summing to 3.8 min.", "BoltzTraP2, band interpolation and Boltzmann transport, 4 runs (12 atoms, 5 bands): from 4 s (85 irreducible k-points) to 22 s (1,986 irreducible k-points) on 4 vCPUs (AMD EPYC), summing to 37 s.", "Together these used 63 vCPU-minutes."]}}